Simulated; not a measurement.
{"film": "amorphous In–Ga–Zn oxide (In:Ga:Zn = 1:3:6)", "defect": "two H in an oxygen vacancy", "method": "Plane-wave PAW DFT in VASP 6.6.1, with the potentials In_d, Ga_d_GW, Zn, O and H, at 450 eV, in a periodic amorphous cell of about 72 metal atoms, made self-consistent at the one k-point (¼, ¼, ¼). Each run begins with a rough one in PBEsol, which in a charged cell gives a BRMIX warning, as it starts from neutral atoms. Every run is a single point at a structure that r²SCAN relaxed in our DFT code, in a cell that a learned potential had quenched. A defect's structure is a minimum from a search about one site. It needn't be the lowest there, nor its charge the stable one. The cell has one defect for about 100 O, and a uniform background cancels any charge. Its O are matched to the perfect film's by the least movement, which also names any vacant site, and a distance from the defect is from the nearest of that site and its H. r²SCAN and LAK are meta-GGAs, and HSE06 is a screened hybrid. A quadrupole coupling, as NMR sees it, is C_Q = eQV_zz/h, where V_zz is the largest principal value in size of the electric field gradient at the nucleus, with the atoms at rest and no spin. η is that tensor's asymmetry, from 0 to 1, and near 1 the sign of C_Q means little. Q is 2.85783 for ²H, −25.58 for ¹⁷O, 772 for ¹¹⁵In, 107 for ⁷¹Ga and 122 for ⁶⁷Zn, in mb (Pyykkö, Mol. Phys. 116, 1328, 2018), the last good to 8%. The cores are frozen, so their polarisation is left out. The atoms described are any H, any hydroxyl's O, the nearest metal to any H on metal and, where electrons are trapped, the nearby metal or pair of metals whose spheres gain most s electrons in r²SCAN. Beside an H, those must also match the metals that hold the electrons in our DFT code. If that leaves no O or no metal, the most changed one is added, which is that within 4 Å whose 1s level the defect moves most, up or down. In, Ga and Zn count as bonded to O within 2.65, 2.35 and 2.5 Å, and to H within 2.45, 2.2 and 2.25, and H to O within 1.3.", "film's_making": "The film is modelled by 8 cubic, periodic and stoichiometric cells of 154 atoms, with no surface and no hydrogen of their own. A learned potential cooled each from a melt, at 10 K/ps from 1,900 to 700 K, at no pressure. r²SCAN relaxed the cells to zero pressure, though a cube keeps a shear stress of about 1 GPa, and aged them: it put a vacancy (neutral, and +2) or a proton at each O, or a hydride beside each metal atom, relaxed, undid that and relaxed again, and kept any form that was over 0.04 eV lower with no O–O or metal–metal bond. A wider search can still find lower ones. A sputtered or ALD film isn't made so, and its structure may differ.", "known_errors": "Against PySCF's r²SCAN with all electrons in 11 small molecules, the gradients at In, Ga and Zn were on average 10 to 12% too small with the usual potentials, and 2 to 4% with semicore ones, which free the next s and p shells. With either they were about 4% too small at O, and 3% too large at H. In four cells of amorphous InGaZnO₄, semicore potentials raised In's by 10%, Ga's by 9% and Zn's by 4%. No value here is corrected for that. In five defects' cells with the usual potentials, a cutoff of 600 eV or four k-points moved an element's in r²SCAN by under 1% on average. No larger cell was tried, and no second code has repeated a film.", "lab_check": "Against seven measured couplings of Zn, Ga and O in crystalline oxides and hydroxides, r²SCAN's median miss was 20%, which misses our bar of 15%, LAK's 20% and HSE06's 18%. r²SCAN's were 20 to 26% too small at three Ga, 43% at the one Zn, and up to 17% too large at three O. With semicore potentials, which we tried afterwards, its median miss was 18%. We found none at In or H, or in a film.", "series": "Quadrupole couplings: pairs of H in oxygen vacancies in amorphous In–Ga–Zn oxide (In:Ga:Zn = 1:3:6)", "cell": {"name": "cell 4, site 70", "atoms_with_no_defect": "In7 Ga21 Zn42 O84", "side_Å": 12.47, "film's_density_g/cm³": 5.44}, "charge": "+2", "hydrogen_is": "one H on metal and a hydroxyl", "metals_about_the_vacant_site_in_the_perfect_film": "GaZn3", "atoms_within_4_Å_of_the_defect_or_described_below,_by_their_numbers_in_this_cell,_xyz_in_Å": "the vacant site: -0.91 0.80 -0.22; H 153: 0.00 0.00 0.00; H 154: 1.56 0.54 2.23; O 108: 0.85 1.20 2.37; Ga 22: -0.60 0.47 1.40; O 148: -1.58 1.96 0.78; Zn 68: -0.81 -0.95 -1.27; O 110: 2.40 -1.05 1.95; Zn 61: -0.41 2.79 -0.63; Zn 39: -3.13 1.63 -0.35; Ga 11: 0.81 1.74 4.24; O 139: 1.11 -1.15 -1.95; O 98: 2.25 0.68 4.73; Zn 46: 2.63 -1.17 3.88; Ga 15: 2.01 0.46 -1.79; Ga 9: 3.69 -0.41 0.80; O 152: 0.79 1.87 -2.12; O 78: -1.42 -2.39 -0.24; O 150: 2.91 0.93 -0.26; O 141: -1.59 -0.69 2.37; O 140: -1.50 -0.34 -2.97; O 120: -0.62 0.67 4.73; O 116: -3.60 1.12 -2.21; Zn 41: -0.67 -1.25 4.12; Zn 65: 1.71 -2.89 1.78; O 87: 1.16 3.63 0.03; O 121: -4.33 0.22 0.41; O 137: 1.04 -1.93 4.75; Zn 31: -1.85 3.26 2.37; O 100: -0.08 3.81 2.82; O 84: -1.59 4.38 -1.05; Zn 30: -2.14 -2.56 1.71; Zn 32: -0.03 -3.75 0.09; O 138: 4.34 2.34 4.02; O 76: 5.25 0.25 1.47; Zn 49: -2.41 1.26 -3.76; Zn 66: -4.35 -0.61 -1.37; Zn 51: -3.84 0.03 2.34", "about_this_form": ["The perfect film here is a lower form of the cell, to which the search for this defect led.", "The film doesn't go back once this defect is undone, so its changes include a lasting rearrangement."], "nuclei": [{"nucleus": "²H of atom 153", "is": "an H on metal", "neighbours_(and_how_many_O_each_metal_has)": "Ga at 1.60 Å (3 O), Zn at 1.78 Å (3 O); nearest O at 2.52 and 2.63 Å", "C_Q_MHz": {"r²SCAN": 0.079, "LAK": 0.082, "HSE06": 0.08}, "η": {"r²SCAN": 0.27, "LAK": 0.26, "HSE06": 0.27}}, {"nucleus": "²H of atom 154", "is": "a hydroxyl's H", "neighbours_(and_how_many_O_each_metal_has)": "nearest O at 0.988 and 1.82 Å; its O has Ga at 1.89 Å (3 O), Ga at 1.95 Å (4 O)", "C_Q_MHz": {"r²SCAN": 0.228, "LAK": 0.227, "HSE06": 0.229}, "η": {"r²SCAN": 0.11, "LAK": 0.11, "HSE06": 0.11}}, {"nucleus": "¹⁷O of atom 108", "is": "a hydroxyl's O", "neighbours_(and_how_many_O_each_metal_has)": "Ga at 1.89 Å (3 O), Ga at 1.95 Å (4 O); H at 0.988 Å", "from_the_defect_Å": 0.99, "in_the_perfect_film": "Ga at 1.90 Å (4 O), Ga at 1.90 Å (4 O), Ga at 1.92 Å (4 O)", "moved_from_there_Å": 0.66, "in_the_perfect_film_in_r²SCAN": {"C_Q_MHz": 5.92, "η": 0.43}, "C_Q_MHz": {"r²SCAN": 7.0, "LAK": 6.85, "HSE06": 7.16}, "η": {"r²SCAN": 0.42, "LAK": 0.51, "HSE06": 0.4}}, {"nucleus": "⁷¹Ga of atom 22", "is": "the nearest metal to an H on metal", "neighbours": "O at 1.80, 1.89 and 1.89 Å; H at 1.60 Å; nearest metal Zn at 3.04 Å", "from_the_defect_Å": 1.6, "in_the_perfect_film": "O at 1.77, 1.88, 1.90 and 1.90 Å; nearest metal Zn at 3.03 Å", "moved_from_there_Å": 0.41, "in_the_perfect_film_in_r²SCAN": {"C_Q_MHz": -18.7, "η": 0.7}, "C_Q_MHz": {"r²SCAN": -19.5, "LAK": -19.6, "HSE06": -20.3}, "η": {"r²SCAN": 0.36, "LAK": 0.36, "HSE06": 0.37}}], "other_atoms_within_4_Å": {"columns": "the atom (and its neighbours), its distance from the defect in Å, C_Q in MHz in the perfect film in r²SCAN, the same here in r²SCAN, LAK and HSE06, and η here in r²SCAN", "rows": ["O 148 (GaZn3) 1.67 -1.97 -2.25 -2.16 -2.32 0.35", "Zn 68 (3 O and 1 H, was 4 O) 1.78 -19.3 28.4 28.9 29.0 0.95", "O 110 (GaZn2) 1.82 4.89 -3.69 -3.47 -3.85 0.96", "Zn 61 (4 O) 2.09 20.0 -15.9 -16.1 -16.4 0.42", "Zn 39 (4 O, was 5 O) 2.38 17.9 -14.9 -15.2 -15.7 0.27", "Ga 11 (4 O) 2.46 7.9 19.3 19.5 19.9 0.59", "O 139 (InGaZn2) 2.52 3.60 3.85 3.66 4.01 0.30", "O 98 (Ga2Zn2) 2.60 -3.36 -2.90 -2.71 -3.07 0.95", "Zn 46 (4 O) 2.60 21.2 17.4 17.6 17.5 0.26", "Ga 15 (4 O) 2.73 -11.9 13.1 13.1 13.5 0.86", "Ga 9 (4 O) 2.73 -16.0 10.9 10.9 11.5 0.91", "O 152 (Ga2Zn2) 2.76 2.77 3.06 2.93 3.16 0.93", "O 78 (GaZn3) 2.79 -2.64 -2.26 -2.12 -2.34 0.18", "O 150 (Ga2Zn) 2.86 4.74 5.00 4.73 5.09 0.45", "O 141 (GaZn3, was GaZn2) 2.94 -4.77 -3.29 -3.12 -3.46 0.86", "O 140 (Zn4) 3.03 -2.18 -2.93 -2.88 -3.01 0.52", "O 120 (Ga2Zn) 3.32 5.29 5.53 5.20 5.69 0.44", "O 116 (Zn4) 3.36 -1.87 -1.67 1.70 -1.71 0.99", "Zn 41 (4 O) 3.43 24.7 18.4 18.8 18.8 0.45", "Zn 65 (4 O) 3.46 10.4 18.4 18.6 18.7 0.35", "O 87 (GaZn2, was GaZn3) 3.52 -3.19 4.55 4.29 4.69 0.77", "O 121 (GaZn3) 3.53 2.73 2.09 1.95 2.11 0.86", "O 137 (Zn4) 3.56 1.63 1.82 1.73 1.88 0.57", "Zn 31 (4 O) 3.70 -10.5 -18.4 -18.6 -19.0 0.79", "O 100 (Ga2Zn) 3.71 5.16 4.27 4.05 4.38 0.47", "O 84 (Zn4) 3.74 2.96 -2.55 -2.35 -2.65 0.93", "Zn 30 (5 O) 3.75 13.4 23.7 24.2 23.8 0.52", "Zn 32 (4 O) 3.75 29.7 25.7 26.1 26.3 0.66", "O 138 (GaZn3) 3.77 4.62 4.29 4.02 4.43 0.51", "O 76 (Ga2Zn) 3.78 4.95 -4.69 -4.39 -4.90 0.96", "Zn 49 (4 O) 3.87 30.9 -25.7 -26.1 -27.0 0.84", "Zn 66 (4 O) 3.89 -18.9 -19.3 -19.7 -20.2 0.96", "Zn 51 (5 O) 3.97 14.2 28.5 29.3 28.6 0.37"]}, "run_times": ["r²SCAN ground state, with core levels and field gradients, in VASP, 2 runs (154 to 155 atoms): 388 to 624 s each on 16 vCPUs (AMD EPYC).", "LAK ground state, with core levels and field gradients, in VASP (155 atoms): 503 s on 16 vCPUs (Intel Xeon).", "HSE06 ground state, with core levels and field gradients, in VASP (155 atoms): 2,388 s on 16 vCPUs (AMD EPYC)."]}